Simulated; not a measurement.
{"formula": "CsMo2O2(PO4)(P2O7)", "space_group": "P2/c", "property": "band gap", "method": {"name": "HSE06, without phonons or spin–orbit coupling", "program": "dft", "known_error": "In our one test on a magnet of a 4d or 5d metal HSE06's gap was about 2 eV wider than the measured one, and in 44 magnetic insulators of 3d metals it missed by 0.7 eV on average."}, "notes": ["Excitations within a partly filled d shell can absorb light far below this gap.", "An atomic sphere holds only a third to three quarters of a 4d or 5d ion's spin.", "Coordinates of k are in the reciprocal axes of the conventional cell.", "The remaining notes are on the crystal's structure and ground state.", "The gap in r²SCAN+U may be too narrow, but a U on Mo or W can also open a gap in a crystal that is really a metal.", "r²SCAN+U can choose the wrong magnetic order, or give one to a crystal that really has none.", "A U can give moments to a compound with one d electron that really has none, as it does the metal SrVO₃, and VO₂, whose ions really pair."], "caution": "Some of these results are doubtful; see the notes after them.", "values": {"band_gap_eV": 3.11, "gap_type": "indirect", "valence_top_at": "zone-boundary point k = (0, 0.5, 0)", "conduction_bottom_at": "Γ", "least_direct_gap_eV": 3.16, "least_direct_gap_at": "Γ", "sizes_of_the_largest_moments_within_atomic_spheres_μB": {"Mo": 0.42}}, "structure": {"cell": {"a": 7.66, "b": 8.481, "c": 9.033, "beta": 101.32}, "sites": [["Cs", "2e", 0, 0.2016, 0.25], ["Mo", "4g", 0.2842, 0.2339, 0.9309], ["P", "2f", 0.5, 0.0462, 0.25], ["P", "4g", 0.3501, 0.4394, 0.6355], ["O", "2f", 0.5, 0.4649, 0.25], ["O", "4g", 0.0784, 0.1601, 0.9146], ["O", "4g", 0.2372, 0.3562, 0.7329], ["O", "4g", 0.2369, 0.4385, 0.0377], ["O", "4g", 0.3735, 0.1513, 0.14], ["O", "4g", 0.384, 0.0516, 0.8342], ["O", "4g", 0.4457, 0.3277, 0.5483]], "relaxed_in": "r²SCAN+U (U = 2.7 eV on Mo)", "starting_structure": "a calculated one from the Materials Project"}, "ground_state": {"method": "r²SCAN+U", "program": "dft", "energy_above_hull_meV_per_atom": 0, "band_gap_eV": 2.59, "magnetic_order": "antiferromagnetic"}, "notes_on_the_results": {"notes": ["HSE06 can hold up moments and open a false gap in a compound of a 4d or 5d metal that is really a metal, as many ruthenates and molybdates are."]}, "run_times": {"this_property": ["HSE06 single point with band energies (38 atoms, 12 k-points, bands at 7 k-points, spin-polarised): 4.5 min on 16 vCPUs (AMD EPYC)."]}}